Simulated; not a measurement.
{"series": "The ions of Y(NMe2)2X, in the gas", "what_changes": "the ligand X", "about": "These values are gathered from the members' own records, and the series may have further members that aren't given here. A pair of members is compared in the methods that have both. The methods disagree on it if two put it in opposite orders, each by more than any stated margin, and it's otherwise too close to tell if one is within that margin. Signs are counted likewise. A percentage is null where the mean size is within the margin. Agreement between methods doesn't show that they're right.", "quantities": [{"quantity": "the vertical ionisation energy, in eV", "methods_and_checks": ["Single points in PySCF, in a triple-zeta basis with diffuse functions (quadruple zeta for CCSD(T)), on ωB97X-D3(BJ) structures, with a shared spin–orbit shift and, unless the value is vertical, zero-point energy. A member may never have been made. The check that follows covers only the members that are marked as within it. On 24 measured vertical ionisation energies of transition metals' compounds (d⁰ and d¹⁰ halides and oxides, metallocenes and two carbonyls), ωB97M-V is off by a mean of 0.22 eV (2.3%), which passes the limit of 5% that was set beforehand, as do its trends."], "members": [{"member": "YH(NMe2)2 (X = H)", "ωB97M-V": 7.81, "PBE0-D3(BJ)": 7.37, "r²SCAN-D4": 7.12, "B2GP-PLYP-D3(BJ)": 7.8, "CCSD(T)": 7.87}, {"member": "Y(NH2)(NMe2)2 (X = NH2, amido)", "ωB97M-V": 7.54, "PBE0-D3(BJ)": 7.04, "r²SCAN-D4": 6.74, "B2GP-PLYP-D3(BJ)": 7.53, "CCSD(T)": 7.59}, {"member": "Y(NMe2)3 (X = NMe2, dimethylamido)", "ωB97M-V": 7.43, "PBE0-D3(BJ)": 6.82, "r²SCAN-D4": 6.48, "B2GP-PLYP-D3(BJ)": 7.41}, {"member": "Y(NMe2)2(OH) (X = OH, hydroxo)", "ωB97M-V": 7.54, "PBE0-D3(BJ)": 7.08, "r²SCAN-D4": 6.81, "B2GP-PLYP-D3(BJ)": 7.53, "CCSD(T)": 7.6}], "agreement": {"margin": 0.05, "all methods": {"on_each_member's_sign": {"agree": 4, "disagree": 0}, "on_each_pair's_order": {"agree": 5, "disagree": 0, "too_close_to_tell": 1}}, "PBE0-D3(BJ) against ωB97M-V": {"on_each_member's_sign": {"agree": 4, "disagree": 0}, "on_each_pair's_order": {"agree": 5, "disagree": 0, "too_close_to_tell": 1}, "mean_difference": -0.502, "mean_absolute_difference_as_percent_of_the_mean_size": 6.6, "mean_absolute_difference_in_changes_between_members_as_percent_of_their_mean_size": 48.2}, "r²SCAN-D4 against ωB97M-V": {"on_each_member's_sign": {"agree": 4, "disagree": 0}, "on_each_pair's_order": {"agree": 5, "disagree": 0, "too_close_to_tell": 1}, "mean_difference": -0.792, "mean_absolute_difference_as_percent_of_the_mean_size": 10.5, "mean_absolute_difference_in_changes_between_members_as_percent_of_their_mean_size": 74.6}, "B2GP-PLYP-D3(BJ) against ωB97M-V": {"on_each_member's_sign": {"agree": 4, "disagree": 0}, "on_each_pair's_order": {"agree": 5, "disagree": 0, "too_close_to_tell": 1}, "mean_difference": -0.0125, "mean_absolute_difference_as_percent_of_the_mean_size": 0.2, "mean_absolute_difference_in_changes_between_members_as_percent_of_their_mean_size": 2.6}, "CCSD(T) against ωB97M-V": {"on_each_member's_sign": {"agree": 3, "disagree": 0}, "on_each_pair's_order": {"agree": 2, "disagree": 0, "too_close_to_tell": 1}, "mean_difference": 0.0567, "mean_absolute_difference_as_percent_of_the_mean_size": 0.7, "mean_absolute_difference_in_changes_between_members_as_percent_of_their_mean_size": 3.7}}}, {"quantity": "the adiabatic ionisation energy, in eV", "methods_and_checks": ["Single points in PySCF, in a triple-zeta basis with diffuse functions (quadruple zeta for CCSD(T)), on ωB97X-D3(BJ) structures, with a shared spin–orbit shift and, unless the value is vertical, zero-point energy. A member may never have been made. Each ion has the lowest form that any start reached. Other isomers weren't searched for, and may lie lower. The check that follows covers only the members that are marked as within it. On 23 measured adiabatic ionisation energies of transition metals' compounds (small oxides, carbonyls, Cp compounds and three monofluorides), ωB97M-V is off by a mean of 0.22 eV (2.9%), which passes the limit of 5% that was set beforehand, as do its trends."], "members": [{"member": "YH(NMe2)2 (X = H)", "ωB97M-V": 7.23, "PBE0-D3(BJ)": 7.06, "r²SCAN-D4": 6.93, "B2GP-PLYP-D3(BJ)": 7.23, "CCSD(T)": 7.32}, {"member": "Y(NH2)(NMe2)2 (X = NH2, amido)", "ωB97M-V": 6.98, "PBE0-D3(BJ)": 6.81, "r²SCAN-D4": 6.65, "B2GP-PLYP-D3(BJ)": 6.98, "CCSD(T)": 7.07}, {"member": "Y(NMe2)3 (X = NMe2, dimethylamido)", "ωB97M-V": 6.86, "PBE0-D3(BJ)": 6.66, "r²SCAN-D4": 6.51, "B2GP-PLYP-D3(BJ)": 6.83}, {"member": "Y(NMe2)2(OH) (X = OH, hydroxo)", "ωB97M-V": 6.92, "PBE0-D3(BJ)": 6.77, "r²SCAN-D4": 6.62, "B2GP-PLYP-D3(BJ)": 6.93, "CCSD(T)": 7.02}], "agreement": {"margin": 0.05, "all methods": {"on_each_member's_sign": {"agree": 4, "disagree": 0}, "on_each_pair's_order": {"agree": 5, "disagree": 0, "too_close_to_tell": 1}}, "PBE0-D3(BJ) against ωB97M-V": {"on_each_member's_sign": {"agree": 4, "disagree": 0}, "on_each_pair's_order": {"agree": 5, "disagree": 0, "too_close_to_tell": 1}, "mean_difference": -0.173, "mean_absolute_difference_as_percent_of_the_mean_size": 2.5, "mean_absolute_difference_in_changes_between_members_as_percent_of_their_mean_size": 12.8}, "r²SCAN-D4 against ωB97M-V": {"on_each_member's_sign": {"agree": 4, "disagree": 0}, "on_each_pair's_order": {"agree": 5, "disagree": 0, "too_close_to_tell": 1}, "mean_difference": -0.32, "mean_absolute_difference_as_percent_of_the_mean_size": 4.6, "mean_absolute_difference_in_changes_between_members_as_percent_of_their_mean_size": 15.4}, "B2GP-PLYP-D3(BJ) against ωB97M-V": {"on_each_member's_sign": {"agree": 4, "disagree": 0}, "on_each_pair's_order": {"agree": 5, "disagree": 0, "too_close_to_tell": 1}, "mean_difference": -0.005, "mean_absolute_difference_as_percent_of_the_mean_size": 0.1, "mean_absolute_difference_in_changes_between_members_as_percent_of_their_mean_size": 10.3}, "CCSD(T) against ωB97M-V": {"on_each_member's_sign": {"agree": 3, "disagree": 0}, "on_each_pair's_order": {"agree": 2, "disagree": 0, "too_close_to_tell": 1}, "mean_difference": 0.0933, "mean_absolute_difference_as_percent_of_the_mean_size": 1.3, "mean_absolute_difference_in_changes_between_members_as_percent_of_their_mean_size": 3.2}}}, {"quantity": "the adiabatic electron affinity, in eV", "methods_and_checks": ["Single points in PySCF, in a triple-zeta basis with diffuse functions (quadruple zeta for CCSD(T)), on ωB97X-D3(BJ) structures, with a shared spin–orbit shift and, unless the value is vertical, zero-point energy. A member may never have been made. Each ion has the lowest form that any start reached. Other isomers weren't searched for, and may lie lower. The check that follows covers only the members that are marked as within it. On 36 measured adiabatic electron affinities of transition metals' compounds (mostly oxides and carbonyls, with only two halides), ωB97M-V is off by a mean of 0.20 eV (9.8%), which passes the limit of 12% that was set beforehand, as do its trends."], "members": [{"member": "YH(NMe2)2 (X = H)", "ωB97M-V": 0.34, "PBE0-D3(BJ)": 0.5, "r²SCAN-D4": 0.55, "B2GP-PLYP-D3(BJ)": 0.44, "CCSD(T)": 0.52}, {"member": "Y(NH2)(NMe2)2 (X = NH2, amido)", "ωB97M-V": 0.24, "PBE0-D3(BJ)": 0.39, "r²SCAN-D4": 0.45, "B2GP-PLYP-D3(BJ)": 0.34, "CCSD(T)": 0.42}, {"member": "Y(NMe2)3 (X = NMe2, dimethylamido)", "ωB97M-V": 0.34, "PBE0-D3(BJ)": 0.52, "r²SCAN-D4": 0.57, "B2GP-PLYP-D3(BJ)": 0.45}, {"member": "Y(NMe2)2(OH) (X = OH, hydroxo)", "ωB97M-V": 0.28, "PBE0-D3(BJ)": 0.45, "r²SCAN-D4": 0.51, "B2GP-PLYP-D3(BJ)": 0.39, "CCSD(T)": 0.46}], "agreement": {"margin": 0.05, "all methods": {"on_each_member's_sign": {"agree": 4, "disagree": 0}, "on_each_pair's_order": {"agree": 3, "disagree": 0, "too_close_to_tell": 3}}, "PBE0-D3(BJ) against ωB97M-V": {"on_each_member's_sign": {"agree": 4, "disagree": 0}, "on_each_pair's_order": {"agree": 3, "disagree": 0, "too_close_to_tell": 3}, "mean_difference": 0.165, "mean_absolute_difference_as_percent_of_the_mean_size": 55.0, "mean_absolute_difference_in_changes_between_members_as_percent_of_their_mean_size": 27.8}, "r²SCAN-D4 against ωB97M-V": {"on_each_member's_sign": {"agree": 4, "disagree": 0}, "on_each_pair's_order": {"agree": 3, "disagree": 0, "too_close_to_tell": 3}, "mean_difference": 0.22, "mean_absolute_difference_as_percent_of_the_mean_size": 73.3, "mean_absolute_difference_in_changes_between_members_as_percent_of_their_mean_size": 22.2}, "B2GP-PLYP-D3(BJ) against ωB97M-V": {"on_each_member's_sign": {"agree": 4, "disagree": 0}, "on_each_pair's_order": {"agree": 3, "disagree": 0, "too_close_to_tell": 3}, "mean_difference": 0.105, "mean_absolute_difference_as_percent_of_the_mean_size": 35.0, "mean_absolute_difference_in_changes_between_members_as_percent_of_their_mean_size": 11.1}, "CCSD(T) against ωB97M-V": {"on_each_member's_sign": {"agree": 3, "disagree": 0}, "on_each_pair's_order": {"agree": 2, "disagree": 0, "too_close_to_tell": 1}, "mean_difference": 0.18, "mean_absolute_difference_as_percent_of_the_mean_size": 62.8, "mean_absolute_difference_in_changes_between_members_as_percent_of_their_mean_size": 0.0}}}, {"quantity": "the peak of the total cross section for ionisation by electrons, in Å²", "methods_and_checks": ["The binary-encounter-Bethe (BEB) model, on PySCF's Hartree–Fock orbitals with its threshold moved to DFT's ionisation energy, or on G₀W₀'s levels from ωB97X-D3(BJ). Both have core potentials beyond Ne. On 1 measured peak cross section of a transition metal's compound, BEB on Hartree–Fock's levels is off by 0.30 Å² (2.0%), but that is too few to judge."], "members": [{"member": "YH(NMe2)2 (X = H)", "BEB on Hartree–Fock's levels": 20.8, "BEB on G₀W₀'s levels": 23.5}, {"member": "Y(NH2)(NMe2)2 (X = NH2, amido)", "BEB on Hartree–Fock's levels": 23.0, "BEB on G₀W₀'s levels": 26.2}, {"member": "Y(NMe2)3 (X = NMe2, dimethylamido)", "BEB on Hartree–Fock's levels": 28.2, "BEB on G₀W₀'s levels": 32.3}, {"member": "Y(NMe2)2(OH) (X = OH, hydroxo)", "BEB on Hartree–Fock's levels": 22.1, "BEB on G₀W₀'s levels": 25.2}], "agreement": {"BEB on G₀W₀'s levels against BEB on Hartree–Fock's levels": {"on_each_member's_sign": {"agree": 4, "disagree": 0}, "on_each_pair's_order": {"agree": 6, "disagree": 0}, "mean_difference": 3.27, "mean_absolute_difference_as_percent_of_the_mean_size": 13.9, "mean_absolute_difference_in_changes_between_members_as_percent_of_their_mean_size": 18.6}}}, {"quantity": "the mean static electronic polarisability, in Å³", "methods_and_checks": ["ωB97M-V without its VV10 term, in PySCF, with all electrons in x2c-TZVPPall and diffuse functions. The polarisability is the electronic part alone, from the dipole in small static fields. The check that follows covers only the members that are marked as within it. On 16 measured polarisabilities (of hydrides, halides, three metallocenes and OsO4), ωB97M-V is off by a mean of 0.31 Å³ (3.6%), which passes the limit of 6% that was set beforehand, as do its trends."], "members": [{"member": "YH(NMe2)2 (X = H)", "ωB97M-V": 17.7}, {"member": "Y(NH2)(NMe2)2 (X = NH2, amido)", "ωB97M-V": 18.5}, {"member": "Y(NMe2)3 (X = NMe2, dimethylamido)", "ωB97M-V": 22.4}, {"member": "Y(NMe2)2(OH) (X = OH, hydroxo)", "ωB97M-V": 17.4}]}]}